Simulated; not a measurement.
{"formula": "Sr2SnS4", "space_group": "Ama2", "property": "band gap under pressure", "method": {"name": "r²SCAN+rVV10, from cells of slightly less and more volume with the shape and atoms relaxed, at 0 K", "program": "dft", "known_error": "In our tests of r²SCAN on nine mostly stiff crystals without moments, the gap's dE/d ln V was on average 1.0 eV from the measured one and its dE/dP 7 meV per GPa, though a soft crystal's error per GPa can be many times that."}, "notes": ["The slopes leave out spin–orbit coupling, which can change them.", "The remaining notes are on the crystal's structure and ground state.", "The gap in r²SCAN+rVV10 is typically 20 to 30% too narrow, by our tests."], "structure": {"cell": {"a": 9.981, "b": 10.312, "c": 7.269}, "sites": [["Sr", "4a", 0, 0, 0], ["Sr", "4b", 0.25, 0.1912, 0.4607], ["Sn", "4b", 0.25, 0.2773, 0.9725], ["S", "4b", 0.25, 0.0701, 0.8145], ["S", "4b", 0.25, 0.4396, 0.7378], ["S", "8c", 0.0546, 0.2742, 0.1646]], "relaxed_in": "r²SCAN+rVV10", "starting_structure": "a measured one from the Crystallography Open Database"}, "values": {"gap_slope_with_pressure_meV_per_GPa": 36.0, "gap_slope_with_log_volume_eV": -1.32, "least_direct_gap_slope_with_log_volume_eV": -1.27, "hydrostatic_bulk_modulus_GPa": 36.6}, "ground_state": {"method": "r²SCAN+rVV10", "program": "dft", "energy_above_hull_meV_per_atom": 20, "band_gap_eV": 3.03, "band_gap_with_spin_orbit_eV": 3.01, "magnetic_order": "none"}, "notes_on_the_results": {"notes": ["With 2% less and more volume (steps of 0.02 in ln V), and the shape and atoms relaxed, the pressure changes by +0.77 and −0.70 GPa, which is a bulk modulus of 36.6 GPa. Each 1% of volume changes a by 0.28%, b by 0.50% and c by 0.21%.", "The r²SCAN+rVV10 gap changes by +27 meV when squeezed and by −26 meV when stretched, so dE/d ln V is −1.32 eV and dE/dP is 36.0 meV per GPa.", "The least direct gap changes by +25 meV when squeezed and by −26 meV when stretched, so its dE/d ln V is −1.27 eV and its dE/dP is 34.6 meV per GPa."]}, "run_times": {"this_property": ["r²SCAN+rVV10 relaxation in a fixed cell, 6 runs (14 atoms, 108 k-points): from 16 s (3 steps) to 28 s (5 steps) on 16 vCPUs (AMD EPYC), summing to 2.2 min.", "r²SCAN+rVV10 single point with band energies, 3 runs (14 atoms, 32 k-points, bands at 25 k-points): 8 to 10 s each on 16 vCPUs (AMD EPYC), summing to 27 s.", "Together these used 43 vCPU-minutes."]}}